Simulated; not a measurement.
{"formula": "HfTiNb", "space_group": "C2/m", "property": "magnetic ground state among collinear orders", "method": {"name": "r²SCAN", "program": "dft", "known_error": "On metals with no moment on V to Ni or in an f shell in our tests, it told rightly whether a magnet has a net moment or is an antiferromagnet in 4 of 7, gave moments to 7 of 18 that have no magnetic order, and made weak magnets' moments several times too large. Its competing phases and elements may have used any of our builds. Put on one zero, their energies agreed within 0.13 meV per atom in nine of ten, but about one magnetic run in fifty ended in another state."}, "notes": ["The values leave out spin–orbit coupling."], "structure": {"cell": {"a": 10.536, "b": 3.373, "c": 6.747, "beta": 106.04}, "sites": [["Hf", "4i", 0.0075, 0, 0.2644], ["Ti", "4i", 0.3083, 0, 0.3849], ["Nb", "4i", 0.3302, 0, 0.9364]], "relaxed_in": "r²SCAN", "starting_structure": "a calculated one from the Alexandria database"}, "values": {"magnetic_order": "none", "kind_of_order_is_decided_in_this_method": true, "net_moment_μB_per_formula_unit": 0.0}, "ground_state": {"method": "r²SCAN", "program": "dft", "energy_above_hull_meV_per_atom": 64}, "notes_on_the_results": {"notes": ["No lower state came from starting with parallel or opposed spins."]}}